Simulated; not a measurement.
{"formula": "RbSrNpCl6", "space_group": "P-31c", "property": "magnetic ordering temperature, exchange couplings and magnons", "method": {"name": "r²SCAN+U (U = 1 eV on Np) fit to collinear orders' energies, with a classical Monte Carlo", "program": "The DFT code and UppASD 6.0.2", "known_error": "Our tests had too few crystals with such spins to give its error."}, "notes": ["These values belong to the calculated collinear order, which may well not be the real one, and another order would have others.", "The couplings are from the energies of collinear orders, with the relaxed crystal held. 9 runs were made, in cells of up to 36 atoms. The k-meshes have 9 to 18 points.", "The remaining notes are on the crystal's structure and ground state.", "The ground state's moments on neptunium are the spins alone, without the orbital moments that spin–orbit coupling brings. The real moments on neptunium, and their order, may be quite different, or they may vanish.", "With spin–orbit coupling a gap in r²SCAN+U is usually too narrow, so it needn't be nearer the real one than the gap without.", "r²SCAN+U can choose the wrong magnetic order, or give one to a crystal that really has none."], "caution": "Some of these results are doubtful; see the notes after them.", "values": {"curie_temperature_K": null}, "structure": {"cell": {"a": 7.527, "c": 13.407}, "sites": [["Rb", "2b", 0, 0, 0], ["Sr", "2c", "1/3", "2/3", 0.25], ["Np", "2d", "2/3", "1/3", 0.25], ["Cl", "12i", 0.0129, 0.373, 0.6373]], "relaxed_in": "r²SCAN+U (U = 1 eV on Np)", "starting_structure": "a calculated one from the Alexandria database"}, "ground_state": {"method": "r²SCAN+U", "program": "dft", "energy_above_hull_meV_per_atom": 60, "magnetic_order": "ferromagnetic", "kind_of_order_is_decided_in_this_method": false}, "notes_on_the_results": {"notes": ["The fit is too poor for any of the figures below to be given as a value. Such a misfit comes from couplings of more than two spins, from orbitals that are filled differently in different orders, or from longer couplings than could be fitted.", "They are fitted to E = −Σ J e·e over pairs of unit vectors, so a positive J favours parallel spins. There are 2 couplings, out to 8.0 Å, which take in those of longer bonds. Of the couplings, 1 is too small to tell from none, and taken as none. The fit misses the energies by 0.00 meV per spin, where those energies span 0.01 meV per spin. The spins are Np 4.0 μB, by the orders' net moments. Spin–orbit coupling is left out, and the functional describes the f moments of Np badly, so what follows may be far from the truth.", "No coupling reaches 0.01 meV, so its spins are as good as free, and there are no values.", "The remaining notes are on the crystal's structure and ground state.", "The magnetic order is undecided, since the lowest states are too close to rank with confidence. The spins lie 7.5 Å or more apart and hardly couple, so they would be paramagnetic at all but the lowest temperatures."]}, "run_times": {"this_property": ["r²SCAN+U single point, 2 runs (18 atoms, 18 k-points, spin-polarised): 86 s to 1.8 min each on 4 vCPUs (Intel Xeon).", "r²SCAN+U single point, 7 runs (36 atoms, spin-polarised): from 35 s (9 k-points) to 84 s (12 k-points) on 16 vCPUs (Intel Xeon), summing to 7.0 min.", "Together these used 2.1 vCPU-hours."]}}